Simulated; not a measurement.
{"formula": "C12H2AgBr2N4", "space_group": "P-1", "property": "band gap under pressure", "method": {"name": "r²SCAN+rVV10, from cells of slightly less and more volume with the shape and atoms relaxed, at 0 K", "program": "dft", "known_error": "In our tests of r²SCAN on nine mostly stiff crystals without moments, the gap's dE/d ln V was on average 1.0 eV from the measured one and its dE/dP 7 meV per GPa, though a soft crystal's error per GPa can be many times that."}, "notes": ["The remaining notes are on the crystal's structure and ground state.", "r²SCAN+rVV10 puts Cu's and Ag's filled d levels too high, so such a compound's gap is typically 0.6 to 1.1 eV too narrow, and can close."], "values": {"gap_slope_with_pressure_meV_per_GPa": -99.1, "gap_slope_with_log_volume_eV": 1.58, "least_direct_gap_slope_with_log_volume_eV": 1.94, "hydrostatic_bulk_modulus_GPa": 15.9}, "structure": {"cell": {"a": 7.185, "b": 7.713, "c": 11.509, "alpha": 84.25, "beta": 74.06, "gamma": 65.34}, "sites": [["Ag", "2i", 0.2249, 0.0094, 0.0152], ["C", "2i", 0.139, 0.6895, 0.7882], ["C", "2i", 0.1743, 0.5142, 0.7413], ["C", "2i", 0.18, 0.3743, 0.8301], ["C", "2i", 0.2118, 0.4925, 0.614], ["C", "2i", 0.2217, 0.6475, 0.5388], ["C", "2i", 0.2438, 0.3275, 0.5529], ["C", "2i", 0.2575, 0.6408, 0.4159], ["C", "2i", 0.275, 0.3224, 0.4301], ["C", "2i", 0.2804, 0.4785, 0.3552], ["C", "2i", 0.2941, 0.6041, 0.1426], ["C", "2i", 0.3071, 0.4598, 0.2285], ["C", "2i", 0.3496, 0.2833, 0.1798], ["N", "2i", 0.1062, 0.8354, 0.8283], ["N", "2i", 0.1806, 0.2723, 0.9114], ["N", "2i", 0.2812, 0.7154, 0.066], ["N", "2i", 0.3897, 0.1367, 0.1375], ["H", "2i", 0.2039, 0.7757, 0.5799], ["H", "2i", 0.295, 0.1935, 0.3889], ["Br", "2i", 0.2393, 0.1072, 0.6388], ["Br", "2i", 0.2859, 0.8535, 0.3298]], "relaxed_in": "r²SCAN+rVV10", "starting_structure": "a measured one from the Crystallography Open Database"}, "ground_state": {"method": "r²SCAN+rVV10", "program": "dft", "energy_above_hull_meV_per_atom": 478, "band_gap_eV": 0.32, "magnetic_order": "none"}, "notes_on_the_results": {"notes": ["With 1% less and more volume (steps of 0.01 in ln V), and the shape and atoms relaxed, the pressure changes by +0.17 and −0.15 GPa, which is a bulk modulus of 15.9 GPa. Each 1% of volume changes a by 0.58%, b by 0.19% and c by 0.32%, and the angles too.", "The r²SCAN+rVV10 gap changes by −16 meV when squeezed and by +16 meV when stretched, so dE/d ln V is 1.58 eV and dE/dP is −99.1 meV per GPa.", "The least direct gap changes by −20 meV when squeezed and by +19 meV when stretched, so its dE/d ln V is 1.94 eV and its dE/dP is −121.8 meV per GPa."]}, "run_times": {"this_property": ["r²SCAN+rVV10 relaxation in a fixed cell, 11 runs (42 atoms, 80 k-points): from 27 s (1 step) to 1.7 min (8 steps) on 16 vCPUs (AMD EPYC), summing to 12 min.", "r²SCAN+rVV10 single point with band energies, 3 runs (42 atoms, bands at 24 k-points): from 15 s (48 k-points) to 25 s (60 k-points) on 16 vCPUs (AMD EPYC), summing to 59 s.", "Together these used 3.5 vCPU-hours."]}}